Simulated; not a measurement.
{"formula": "LiTcBr6", "space_group": "C2/m", "property": "band gap", "method": {"name": "HSE06, without phonons or spin–orbit coupling", "program": "dft", "known_error": "In our tests HSE06 and r²SCAN disagreed on which magnets are half-metals, as on Co₂MnSi and Co₂FeSi, and we have no test of one spin's gap against measurement."}, "notes": ["HSE06 exaggerates a metal's splitting of the spins, and can make a half-metal of one that really has no such gap, or no moments.", "The calculation keeps the crystal's symmetry, so it could miss a gap that needs orbitals or charges to order, or atoms to pair.", "Spin–orbit coupling, which is left out, can open a gap in a partly filled 4d or 5d shell.", "The remaining notes are on the crystal's structure and ground state.", "Without a U, r²SCAN+rVV10 can turn an insulating oxide or halide with moments into a metal.", "r²SCAN+rVV10 can give a metal moments that are too large, or that the real one lacks, and can choose the wrong order."], "structure": {"cell": {"a": 6.531, "b": 11.072, "c": 6.357, "beta": 111.81}, "sites": [["Li", "2a", 0, 0, 0], ["Tc", "2d", 0, 0.5, 0.5], ["Br", "4i", 0.2699, 0, 0.7334], ["Br", "8j", 0.2381, 0.339, 0.7462]], "relaxed_in": "r²SCAN+rVV10", "starting_structure": "a calculated one from the Alexandria database"}, "values": {"band_gap_eV": 0.0, "gap_of_one_spin_eV": 2.19}, "ground_state": {"method": "r²SCAN+rVV10", "program": "dft", "energy_above_hull_meV_per_atom": 87, "band_gap_eV": 0.0, "magnetic_order": "ferromagnetic"}, "notes_on_the_results": {"notes": ["It is a half-metal in HSE06: the minority spin has a gap of 2.19 eV, with the Fermi level about 0.2 eV above the gap's lower edge.", "In r²SCAN+rVV10 it is a half-metal too."]}, "run_times": {"this_property": ["HSE06 single point with band energies, 2 runs (8 atoms, 80 k-points, bands at 14 k-points, spin-polarised): 51 to 60 s each on 16 vCPUs (Intel Xeon).", "PBEsol+U single point, 6 runs (8 atoms, 18 k-points, spin-polarised): 9 to 10 s each on 4 vCPUs (Intel Xeon), summing to 57 s.", "PBEsol+U search for the lowest filling of the orbitals (8 atoms, 18 k-points, spin-polarised, light settings): 7 s on 4 vCPUs (Intel Xeon).", "Together these used 34 vCPU-minutes."]}}